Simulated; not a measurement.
{"formula": "Cs2CuNbSe4", "space_group": "Fddd", "property": "an insulator's gap by self-consistent GW, with excitons in the screening", "method": {"name": "QSGW with the vertex, starting from the crystal as relaxed in r²SCAN+rVV10", "program": "Our DFT code; VASP 6.6.1", "in_general": "Quasiparticle self-consistent GW, with a vertex that adds the attraction between electrons and holes to its screening, and so removes most of plain QSGW's excess. A like method missed measured gaps by 0.3 eV on average over 101 crystals (Großmann and colleagues, 2025). Spin–orbit coupling and phonons, which both narrow gaps, are left out. Our DFT code calculates the first step and VASP the further cycles. Our own scripts extrapolate the first step in plane waves and k-points, add the cycles' change, corrected for their coarse mesh, and interpolate onto denser bands."}, "values": {"band_gap_by_QSGW_with_the_vertex_in_eV": null, "least_direct_gap_by_QSGW_with_the_vertex_in_eV": null}, "structure": {"origin_choice": 2, "cell": {"a": 5.773, "b": 14.454, "c": 25.259}, "sites": [["Cs", "16g", 0.125, 0.125, 0.4461], ["Cu", "8a", 0.125, 0.125, 0.125], ["Nb", "8b", 0.125, 0.125, 0.625], ["Se", "32h", 0.1219, 0.2796, 0.9295]], "relaxed_in": "r²SCAN+rVV10", "starting_structure": "a measured one from the Crystallography Open Database"}, "notes_on_the_results": {"notes": ["QSGW with the vertex: no result. With the vertex the cycles or their screening don't settle, or the gap closes, on 3 k-points. It counts as no value, but in a run on 3 k-points, with no correction, the gap in successive cycles was 3.07, 3.73, 2.66, 4.11, 2.11, 4.69 eV. In the last three the vertex multiplied ε∞ by 1.21, 1.12, 1.26, whereas a sound run has a steady factor of between 1 and 1.5. So coarse a mesh may be the cause.", "Plain QSGW, by VASP on top of our DFT code's G₀W₀ and without spin–orbit coupling or phonons, does give a gap. Between the two edge states HSE06 gives a gap of 2.53 eV, one step of GW from it gives 3.04 and QSGW gives 3.43. The last figure's numerical error is about ±0.23 eV."]}, "run_times": {"this_calculation": ["Our DFT code, G₀W₀@HSE06 quasiparticle energies with their ground state (16 atoms, 5 k-points, 1,310 bands, 100 eV screening cutoff): 34 s on 16 vCPUs (AMD EPYC).", "Our DFT code, G₀W₀@HSE06 quasiparticle energies with their ground state (16 atoms, 15 k-points, 1,310 bands, 100 eV screening cutoff): 61 s on 60 vCPUs (AMD EPYC).", "Our DFT code, G₀W₀@r²SCAN quasiparticle energies with their ground state, 2 runs (16 atoms, 3 k-points): 39 s (1,310 bands, 100 eV screening cutoff) and 1.8 min (1,401 bands, 105 eV screening cutoff) on 4 vCPUs (AMD EPYC).", "Our DFT code, G₀W₀@r²SCAN quasiparticle energies with their ground state (16 atoms, 3 k-points, 2,650 bands, 165 eV screening cutoff): 94 s on 16 vCPUs (AMD EPYC).", "Our DFT code, G₀W₀@r²SCAN quasiparticle energies with their ground state (16 atoms, 3 k-points, 5,130 bands, 260 eV screening cutoff): 4.2 min on 60 vCPUs (AMD EPYC).", "Our DFT code, r²SCAN+rVV10 single point with band energies (16 atoms, 20 k-points, bands at 4 k-points): 11 s on 4 vCPUs (AMD EPYC)."]}}